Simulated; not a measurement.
{"formula": "AgCrS2", "space_group": "R3m", "property": "magnetic ordering temperature, exchange couplings and magnons", "method": {"name": "r²SCAN fit to collinear orders' energies, with a classical Monte Carlo", "program": "The DFT code and UppASD 6.0.2", "known_error": "On insulators in our tests, it came within a quarter of the measured ordering temperature for 8 of 17, and was mostly too high."}, "notes": ["The couplings are from the energies of collinear orders, with the relaxed crystal held. 14 runs were made, in cells of up to 16 atoms. The k-meshes have 32 to 100 points.", "The Curie–Weiss temperature is much rougher than an ordering temperature, and can have the wrong sign where couplings compete.", "A coupling's neighbours are the number of such pairs that an atom of its first site has, on average.", "With the same couplings, quantum spins S would have mean-field and Curie–Weiss temperatures (S + 1)/S times as large as these classical ones.", "For Cr, Mn, Fe and Ni, r²SCAN's couplings are about 1.2 to 2.2 times too strong (judging by Alaei et al., arXiv:2504.15764). Classical spins order too low, which partly hides that in the temperature.", "The remaining notes are on the crystal's structure and ground state.", "A real form can lie above another if it is made at high pressure or temperature. DFT can also misrank two forms, as r²SCAN puts rutile above anatase, and hcp Co above bcc.", "r²SCAN can choose the wrong magnetic order, or give one to a crystal that really has none."], "caution": "Some of these results are doubtful; see the notes after them.", "structure": {"cell": {"a": 3.529, "c": 20.385}, "sites": [["Ag", "3a", 0, 0, 0], ["Cr", "3a", 0, 0, 0.1536], ["S", "3a", 0, 0, 0.4207], ["S", "3a", 0, 0, 0.8816]], "relaxed_in": "r²SCAN", "starting_structure": "a measured one from the Crystallography Open Database"}, "values": {"neel_temperature_K": null, "mean_field_temperature_K": 114, "curie_weiss_temperature_K": 114, "model_keeps_the_order": true, "magnon_bandwidth_meV": 35, "mean_spins_with_what_they_induce_μB": {"Cr": 3.0}, "chief_couplings": [{"pair": "Cr–Cr", "distance_Å": 3.53, "neighbours": 6, "J_meV": 6.64}, {"pair": "Cr–Cr", "distance_Å": 7.06, "neighbours": 6, "J_meV": -1.72}]}, "measured": ["The measured magnetic order is antiferromagnetic, in double ferromagnetic stripes coupled antiferromagnetically, at 1.5 K, by neutron diffraction, on a powder (Damay et al., arXiv:1009.2616, 2010).", "The measured Néel temperature is 41.6 K, by neutron diffraction and magnetic susceptibility, on a polycrystal (Damay et al., arXiv:1009.2616, 2010).", "The measured Weiss temperature is −55 K (quoted by Damay et al., arXiv:1009.2616, 2010).", "A real order can be non-collinear, or repeat over a longer distance than any of the few arrangements that are calculated.", "A measured Weiss temperature is the intercept of a fit, and depends on the range that is fitted and on the crystal field as well as on the exchange.", "Measured: Curie-Weiss temperature -55 K."], "ground_state": {"method": "r²SCAN", "program": "dft", "energy_above_hull_meV_per_atom": 13, "magnetic_order": "antiferromagnetic"}, "notes_on_the_results": {"notes": ["They are fitted to E = −Σ J e·e over pairs of unit vectors, so a positive J favours parallel spins. There are 4 couplings, out to 7.1 Å, which take in those of longer bonds. Of the couplings, 2 are too small to tell from none, and taken as none. The fit misses the energies by 1.3 meV per spin, where those energies span 29 meV per spin. So large a misfit could hide weak couplings that matter, so the results are rough.", "All of one atom's couplings add up to: Cr +29.6 meV.", "This order isn't quite stable in the model, but cooling it in UppASD finds nothing that is lower by a thousandth of its energy.", "In a classical Monte Carlo (UppASD) it orders at 9.4 K, against 114 K in mean field. In two directions or three the order has next to no stiffness against a slow twist, since its couplings are weak there, or cancel. The Monte Carlo's figure then rests on what little holds the order together, and on the shape of the sample that was simulated, so it isn't given as a value. Whether and where the real crystal orders would also depend on quantum fluctuations and on the anisotropy, which is left out.", "The magnons are from linear spin-wave theory without anisotropy, and the long waves depend too much on distant couplings to be settled.", "The remaining notes are on the crystal's structure and ground state.", "The crystal lies 13 meV per atom above another structure of this formula, one built by analogy with a form of AuCrS₂, in space group R-3m.", "Without a U, the gap in r²SCAN of a compound with moments on an open d shell can be several times too narrow."]}, "run_times": {"this_property": ["r²SCAN single point, 14 runs (spin-polarised): from 24 s (8 atoms, 100 k-points) to 98 s (16 atoms, 40 k-points) on 4 vCPUs, summing to 14 min.", "UppASD, classical Heisenberg Monte Carlo temperature scan with the model's ground state and spin waves (2 spins and 12 couplings per cell, supercells of some thousands of spins): 33 s on 16 vCPUs (AMD EPYC).", "Together these used 65 vCPU-minutes."]}}